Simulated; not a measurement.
{"formula": "Zr3Ir", "space_group": "I-42m", "property": "phonon-limited electrical resistivity", "method": {"name": "An attempt at harmonic phonons and their coupling to the electrons by linear response in r²SCAN, without spin–orbit coupling, and then at the Boltzmann equation, whose result our own script scales to the converged plasma energy", "program": "dft", "known_error": "In our tests it gave 0.35 to 1.6 times the measured resistivities of 37 compounds, and typically 0.85 times."}, "notes": ["Spin–orbit coupling is left out, which may matter with Ir."], "caution": "Some of these results are doubtful; see the notes after them.", "values": {"resistivity_300K_microohm_cm": null}, "structure": {"cell": {"a": 10.765, "c": 5.739}, "sites": [["Zr", "8f", 0.354, 0, 0], ["Zr", "8i", 0.096, 0.096, 0.2388], ["Zr", "8i", 0.2053, 0.2053, 0.7446], ["Ir", "8g", 0.2922, 0, 0.5]], "relaxed_in": "r²SCAN", "starting_structure": "a measured one from the Crystallography Open Database"}, "ground_state": {"method": "r²SCAN", "program": "dft", "energy_above_hull_meV_per_atom": 1, "magnetic_order": "ferromagnetic"}, "notes_on_the_results": {"notes": ["No value is given. The ground state has moments, which a run in PBEsol didn't keep, and this calculation is of the crystal without them.", "Its Fermi surface has features that are too fine for the mesh. There were 2 runs, in which the phonons' mesh, the k-points and the Fermi surface's mesh stood for supercells of the following widths. At 11, 34 and 80 Å, the Fermi surface wasn't well resolved, and λ was 0.81. At 11, 34 and 115 Å, the same happened. No larger mesh was tried, by our limits on a calculation's memory and time. The run's numbers follow all the same. They may be far off.", "The DFT code relaxed the crystal again in r²SCAN, where its volume is 0.2% smaller. Linear response gave its harmonic phonons and their coupling to the electrons, on a mesh that stands for a supercell 11 Å wide. The electrons' smearing of 0.4 eV, with which the phonons were calculated, can hide a weak charge-density wave. For the sums over the Fermi surface, the phonons and their coupling were interpolated onto a much denser mesh.", "By the Boltzmann equation, phonons give a perfect crystal 265 μΩ cm at 300 K, as the inverse of its mean conductivity. It is 331 in the plane of a and b, and 190 along c.", "Carriers, in r²SCAN: a plasma energy of 1.96 eV, 1.00 states per eV per atom at the Fermi level, and a root mean square speed of 0.18 × 10⁶ m/s. The plasma energy is a root mean square over directions. It is 1.74 in the plane of a and b, and 2.34 along c.", "Scattering: λ = 0.81, and λ_tr = 0.81 with each collision counted by how much it turns the current. Half of λ_tr comes from phonons under 12.2 meV. The lifetime, by Drude's formula, is 4.79 fs.", "In μΩ cm, the resistivity is 1207 λ_tr over the square of the plasma energy in eV, times 0.98 for how fully 300 K excites the phonons, and times 1.07 for the rest: the current favours the states that scatter least, and the bands change within kT of the Fermi level. With only the temperature and the phonons' excitation changed, as in Ziman's formula, it rises by 0.349% per K at 300 K, and falls to 50.8 μΩ cm at 77 K, where that formula errs high. Half of the resistivity at 77 K comes from phonons under 11.0 meV.", "The mean free path, weighted by the current, is 0.993 nm. That is so short that a real crystal's resistivity would begin to saturate, below this value. A square wire 8 nm wide along c, the best of three directions at right angles, would have 205 μΩ cm, if its walls scatter every electron diffusely. Wires in other directions may differ: in our two tests on cubic metals, they gave up to 7% more in NiAl, and about twice as much in ReO₃.", "By Drude's formula, the resistivity is scaled from the plasma energy on the Fermi surface's mesh to the converged one. The mean free path isn't scaled, and its change with the mesh isn't given. With an eighth of the points on the mesh for the Fermi surface, the resistivity comes out within 1%, and the wire's differs by under 1%. The density of states on the mesh for the Fermi surface is 10% below the converged one, so λ is probably about as much too low. The figure that is given for the states at the Fermi level is the converged one, and not the mesh's. These numbers are from the run at 11, 34 and 115 Å.", "The remaining notes are on the crystal's structure and ground state.", "Learned potentials relaxed some other structures of this formula and put them higher, and DFT didn't calculate them, so one may still be lower.", "DFT often gives a metal weak moments that the real one lacks, so this one's may not be real."]}, "run_times": {"this_property": ["r²SCAN single point, 2 runs (16 atoms): 11 s (32 k-points) and 46 s (320 k-points) on 4 vCPUs (Intel Xeon 6975P-C).", "r²SCAN relaxation (16 atoms, 160 k-points, 6 steps): 46 s on 4 vCPUs (Intel Xeon 6975P-C).", "r²SCAN DFPT electron–phonon coupling with its ground state, Boltzmann resistivity and Eliashberg equations, 2 runs (16 atoms, 6×6×6 k-mesh, 2×2×2 q-mesh): 50 min (14×14×14 fine k- and q-mesh) and 58 min (20×20×20 fine k- and q-mesh) on 60 vCPUs.", "Together these used 108 vCPU-hours."]}}